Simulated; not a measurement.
{"formula": "CdGeN2", "space_group": "Pna2_1", "property": "doping limits", "method": {"name": "r²SCAN supercells of the charged native defects, at one k-point, corrected for their size, and set against HSE06's band edges", "program": "VASP 6.6.1, with our DFT code for the band edges and the permittivity, and pydefect 0.10.1 for the correction", "known_error": "Where two crystals' limits differed by 0.75 eV or more, the one with the lower value had reached the higher measured carrier density in 26 of 26 p-type pairs, mostly against three oxides, and 36 of 47 n-type ones, and in wide gaps the limits can be too hopeful by 0.7 eV or more."}, "notes": ["The limits are from vacancies of Cd, Ge and N; interstitial Cd, Ge and N; the antisites N on Cd, N on Ge, Cd on N, Ge on N, Ge on Cd and Cd on Ge. Net charges are in brackets, with any spin. With its electrons paired, each is taken at its usual charges, or, if it has none, at growing charges of both signs, up to one that is too great for it, and beyond 4 only as far as its ions' full charges lead. Unpaired electrons are tried where one of those states has a level for them. A listed state needn't be the defect's stable one anywhere in the gap, and at a high charge may include carriers that the host traps beside it. The supercell has 64 atoms, and its images lie 10.4 Å apart. There, at one mean-value k-point, away from Γ, VASP relaxed 136 defect structures with PBEsol, and then, with r²SCAN, each defect's best at each charge that it held. A relaxation stops, often at its first step in the second functional, once it is predicted to gain under 4 meV more in the first or 8 meV in the second, and that gain is counted. One that runs out of steps may have up to 50 meV left. The size correction (after Kumagai and Oba) uses a static permittivity of 10.8 to 11.9 by axis.", "A limit is the Fermi level at which the first of these native defects costs nothing, and says nothing of whether a dopant dissolves or is shallow.", "The remaining notes are on the crystal's structure and ground state.", "The gap in r²SCAN is typically 20 to 30% too narrow, by our tests."], "values": {"host_band_gap_eV": 2.27, "p_type_limit_above_valence_band_eV": 1.41, "n_type_limit_below_conduction_band_eV": -1.16, "growth_for_these_limits": "the one that needs the least gas"}, "structure": {"cell": {"a": 5.613, "b": 6.891, "c": 5.425}, "sites": [["Cd", "4a", 0.0789, 0.1236, 0], ["Ge", "4a", 0.0662, 0.6254, 0.0033], ["N", "4a", 0.0475, 0.5928, 0.3435], ["N", "4a", 0.1143, 0.1576, 0.4151]], "relaxed_in": "r²SCAN", "starting_structure": "a calculated one from the Materials Project"}, "ground_state": {"method": "r²SCAN", "program": "our DFT code", "energy_above_hull_meV_per_atom": 0, "magnetic_order": "none"}, "notes_on_the_results": {"notes": ["Aligned by the mean electrostatic potential, HSE06's valence-band top lies 0.56 eV below r²SCAN's, and its conduction-band bottom 0.22 eV above r²SCAN's, whose gap is 1.48 eV with the supercell's settings. The chemical potentials are bounded by the crystal's competing phases, calculated in our DFT code with r²SCAN at 0 K, and by N₂ at 1000 K and 1 bar, with free energies from CODATA and the NIST-JANAF tables. Any lower form of its own formula is ignored.", "p-type limit: 1.41 eV, counted from the valence-band top into the gap. With the Fermi level there, Ge on Cd (2+) costs nothing. This is with chemical potentials, counted from the elements at 0 K, of 0.00 eV for Cd, −0.30 eV for Ge and −0.06 eV for N, in equilibrium with elemental Cd and solid Ge₃N₄ from the Materials Project. By these energies the crystal can't form from N₂ at 1000 K and 1 bar (−1.03 eV for N), so the growth that needs the least of that gas is taken, whether or not it is the best. For p-type doping it is usually the worst.", "In that growth, with the Fermi level at the valence-band top, the formation energies, in the order in which the donors would pin it, are −2.81 eV for Ge on Cd (2+), −1.06 eV for the N vacancy (3+), −0.45 eV for the N vacancy (2+, spin 1/2), −0.02 eV for Cd on N (3+), 0.22 eV for Ge on N (5+), 0.10 eV for the N vacancy (+), 0.44 eV for interstitial Ge (4+), 0.85 eV for Cd on N (5+), 0.74 eV for Ge on N (4+, spin 1/2), 0.81 eV for Cd on N (4+, spin 1/2), 0.85 eV for interstitial N (3+), 1.29 eV for interstitial Ge (3+, spin 1/2), 1.64 eV for Ge on N (3+), 1.20 eV for interstitial N (2+, spin 1/2), 1.23 eV for interstitial Cd (2+), 1.78 eV for interstitial Ge (2+), 1.79 eV for Cd on N (2+, spin 1/2), 3.66 eV for N on Cd (4+, spin 1/2), 2.18 eV for Ge on N (2+, spin 3/2), 3.51 eV for N on Cd (3+), 3.02 eV for N on Cd (2+, spin 1/2), 4.99 eV for N on Ge (3+), 3.48 eV for N on Ge (2+, spin 1/2), 2.39 eV for interstitial N (+), 3.04 eV for Ge on N (+, spin 1), 3.61 eV for N on Cd (+), 3.83 eV for Cd on N (+), 3.90 eV for interstitial Ge (+, spin 1/2) and 5.29 eV for N on Ge (+). Where a defect costs more at a greater charge, by these energies it never takes that charge with the Fermi level in the gap. Ge on Cd (2+) has 4 N at 1.93 to 1.98 Å, where Cd had 4 N at 2.25 to 2.27 Å.", "n-type limit: −1.16 eV, counted from the conduction-band bottom into the gap, and so inside the band. Only with the Fermi level there would the Cd vacancy (2−) cost nothing. This is in the same growth.", "In that growth, with the Fermi level at the conduction-band bottom, the formation energies, in the order in which the acceptors would pin it, are 2.32 eV for the Cd vacancy (2−), 3.71 eV for Cd on Ge (2−), 8.96 eV for the Ge vacancy (4−), 7.38 eV for interstitial N (3−), 7.74 eV for N on Cd (3−), 8.07 eV for the Ge vacancy (3−, spin 1/2), 2.75 eV for the N vacancy (−), 6.26 eV for N on Cd (2−, spin 1/2), 6.51 eV for interstitial N (2−, spin 1/2), 9.92 eV for N on Ge (3−), 10.53 eV for Cd on N (3−), 3.81 eV for the Cd vacancy (−, spin 1/2), 4.18 eV for Cd on Ge (−, spin 1/2), 4.19 eV for Ge on N (−), 8.45 eV for N on Ge (2−, spin 1/2), 8.96 eV for Cd on N (2−, spin 1/2), 4.60 eV for interstitial N (−), 5.27 eV for N on Cd (−), 7.21 eV for N on Ge (−) and 7.34 eV for Cd on N (−). Where a defect costs more at a greater charge, by these energies it never takes that charge with the Fermi level in the gap. Around the Cd vacancy (2−), its 4 nearest N (at first 2.25 to 2.27 Å away) move about 0.05 Å outwards.", "Ge on N (7+) and Ge on N (6+) are left out, since each doesn't hold that charge here, and takes electrons from the valence band or from distant atoms. The N vacancy (3−), the N vacancy (2−), N on Cd (5−), N on Cd (4−), N on Ge (5−), N on Ge (4−), Ge on N (3−) and Ge on N (2−) are left out, since each doesn't hold that charge here, and gives electrons to the conduction band or to distant atoms. Whether a defect holds a charge was tested only in PBEsol or r²SCAN, so a state that is left out might be held with the Fermi level between r²SCAN's band edge and HSE06's. The n-type limit lies beyond r²SCAN's own band edge, so such a state could pin the Fermi level sooner. A hole or an electron in a wide orbital that is made of a band's own states is taken to move with that band's edge from r²SCAN to HSE06. The formation energies above include that change, which is 1.11 eV for N on Ge (3+), 0.56 eV for Cd on N (4+, spin 1/2), 0.56 eV for the Cd vacancy (−, spin 1/2), 0.45 eV for Cd on N (3−) and 0.45 eV for Cd on N (2−, spin 1/2). Far inside a band, a charge state that wasn't calculated can form first. So may one that the defect doesn't hold at the band's edge. Such a limit can therefore be too hopeful, by up to about 1 eV."]}, "run_times": {"this_property": ["Our DFT code, r²SCAN single point (16 atoms, 48 k-points): 8 s on 4 vCPUs (Intel Xeon 6975P-C).", "Our DFT code, HSE06 single point with band energies (16 atoms, 90 k-points, bands at 1 k-point): 1.9 min on 16 vCPUs (AMD EPYC).", "Our DFT code, r²SCAN single point with band energies (16 atoms, 108 k-points, bands at 4 k-points): 14 s on 4 vCPUs (AMD EPYC 9R45).", "Our DFT code, r²SCAN DFPT Γ-point phonons, permittivity and Born charges with their ground state (16 atoms, 120 k-points, further k-points of its own for the field's response): 9 s on one H100 GPU.", "pydefect, finite-size charge corrections, 189 runs: 2 to 4 s each on 4 vCPUs (AMD EPYC), summing to 7.8 min.", "Its runs, timed or not, include those on the perfect crystal, and any on an element, but not those behind its hull of competing phases."]}}